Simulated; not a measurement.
{"material": "amorphous SiO₂/largely crystalline HfO₂ with an oxide layer of 75% Nb and 25% Ca", "family": "dipole layers between amorphous silica and largely crystalline hafnia", "design": {"dopant": "Ca", "codopant": "Nb", "share": 75}, "added_cations_1e14_per_cm2": {"Ca": 1.81, "Nb": 5.44}, "method": "Learned potentials made this structure. NEP89 quenched the two films, and PET-MAD relaxed them, and then, with every mass set to 25 u, melted the middle of the stack at 5000 K, held it at 3200 K for 4.5 ps, cooled it to 1400 K in 9 ps and then to 100 K, and relaxed it. r²SCAN at 500 eV (PAW, Γ point, dipole correction) then relaxed it for up to 12 steps, towards 0.12 eV/Å. Atoms tagged 0 stayed where the potentials put them, and those tagged 2 moved as one body. The undoped stacks' and crystalline oxides' values were calculated beforehand in the DFT code, with the same PAW files. A threshold shift is the vacuum step of a blank, which is the same stack with a layer of HfO₂, less this stack's.", "check_against_measurements": "This method missed its check: for six elements, differences between mean shifts were 0.32 V off, where 0.25 was allowed and predicting no change gives 0.44. That supports a large change's direction, and not its size. The other quantities are unchecked. No measured shift was compared for Ca. No measured shift was compared for Nb.", "limits": "There is no silicon channel, gate metal or fixed charge, and the layer was put at the interface by hand. The potentials have no explicit long-range electrostatics. PET-MAD's energies favour large dipoles more than r²SCAN's do, so it probably exaggerates differences between layers. The slab's free faces can set its gap. The melt's height is fixed by an assumed volume for each oxide, which the added thickness mostly repeats.", "note": "This is one small glass. Its step scatters from glass to glass by 0.6 to 1.2 V, depending on the layer, so only the mean of many is a prediction. A state's shares are as the DFT code divides it among the atoms, and another division would give other shares.", "zero_of_the_shifts": "The blank only adds HfO₂ to HfO₂, which should shift nothing, yet its vacuum step lies 0.26 ± 0.05 V from that of the stack with no layer, for an unknown cause. So the zero of these shifts is unsure by about that much, and those from the blank were mostly more negative than the measured ones.", "threshold_shift_of_all_cells_V": {"mean": -0.289, "standard_error": 0.073, "cells": 126, "mean_from_the_stack_with_no_layer": -0.029}, "r2SCAN": {"vacuum_step_hafnia_less_silica_eV": -0.388, "slab_gap_eV": 2.532, "highest_filled_state_shares": {"O": 0.95, "Si": 0.0, "Hf": 0.05, "Nb": 0.0, "Ca": 0.0}, "lowest_empty_state_shares": {"O": 0.32, "Si": 0.01, "Hf": 0.03, "Nb": 0.64, "Ca": 0.0}, "threshold_shift_V": -1.536, "largest_force_left_eV_per_angstrom": 0.552, "dopants": {"Ca": {"effective_coordination_number": 5.53, "oxygen_bond_angstrom": 2.34, "share_of_its_oxygens_on_Si": 0.4, "share_of_its_oxygens_on_Hf": 0.1}, "Nb": {"effective_coordination_number": 4.83, "oxygen_bond_angstrom": 1.934, "share_of_its_oxygens_on_Si": 0.21, "share_of_its_oxygens_on_Hf": 0.5}}, "Si_O_Si_bridges": 43, "oxygens_on_one_Si": 10, "O_O_bonds": 0}, "structure_from_the_learned_potentials": {"cell_angstrom": [10.5, 10.5, 29.0], "elements": "O O O O O Si O Si O O O O Si O Si O Si O Si O O O O Si O Si Si Si O Si O O O Si O Si Si O Si Si O O Si O O Si O Si O O O O O O O Si Si O O O O Si O O O O O O Si O O Si O O O O Hf O Hf Hf Hf Hf O O O O O O O Hf O O O O O O Hf O Hf Hf O O O O O O Hf O O O O Hf O Hf O O O Hf O Hf O O O O Hf O O O O O Hf Hf Hf O O Hf Hf O O Hf O Hf Hf Hf O O O O O Nb O O Ca O O Nb O O Nb O O O O O Nb O Ca Nb Nb", "tags": "1110100010101001100111111110100100011111110100100011001110100000010000101121112222212122212111212212111121221121212122222211221222121111121121121111111111111111111111111", "positions_angstrom": [[4.845, 0.928, 10.472], [2.513, 7.576, 9.509], [5.532, 5.558, 16.497], [7.817, 4.798, 7.776], [2.753, 3.277, 11.372], [1.522, 1.25, 6.025], [5.402, 3.393, 7.519], [4.64, 0.647, 6.156], [6.166, 10.185, 12.414], [2.52, 8.545, 5.205], [4.248, 4.499, 9.585], [1.077, 5.396, 6.505], [4.676, 10.467, 9.162], [9.558, 6.74, 7.737], [8.636, 4.002, 6.619], [9.486, 1.045, 9.165], [2.436, 7.303, 11.092], [3.071, 0.876, 5.911], [10.462, 2.067, 8.378], [3.012, 5.862, 11.44], [0.153, 10.215, 18.242], [7.351, 6.93, 8.974], [4.219, 3.665, 14.6], [10.256, 5.94, 11.48], [7.318, 1.399, 10.656], [7.535, 9.053, 17.051], [6.93, 8.329, 9.623], [1.106, 8.886, 5.922], [0.164, 6.174, 15.201], [4.436, 5.568, 5.524], [0.708, 10.421, 5.462], [0.662, 2.922, 9.6], [4.964, 9.688, 5.522], [10.241, 6.297, 6.317], [1.336, 2.779, 5.419], [7.548, 9.227, 12.273], [3.786, 4.509, 11.137], [7.894, 9.582, 9.174], [5.432, 3.632, 13.505], [8.402, 0.322, 10.072], [0.815, 7.2, 11.374], [9.34, 5.628, 10.134], [2.011, 4.146, 6.052], [8.995, 8.893, 16.363], [1.316, 8.785, 7.549], [4.153, 4.334, 8.003], [0.707, 1.934, 12.139], [5.995, 3.208, 5.994], [0.04, 7.7, 5.539], [4.352, 5.691, 7.144], [9.375, 6.424, 12.768], [8.793, 10.076, 11.513], [7.597, 3.036, 5.889], [9.241, 5.176, 5.65], [3.078, 10.154, 9.163], [1.1, 3.113, 11.175], [6.002, 1.148, 11.588], [9.753, 3.099, 7.36], [7.095, 8.088, 11.234], [5.626, 4.54, 5.129], [3.855, 8.33, 7.444], [4.02, 8.399, 5.814], [4.667, 7.1, 5.078], [5.421, 1.825, 5.39], [1.115, 1.322, 7.57], [5.477, 9.051, 9.397], [2.792, 3.655, 7.405], [5.012, 0.698, 7.74], [2.661, 8.774, 8.466], [3.067, 4.83, 5.01], [0.502, 4.545, 11.703], [8.626, 5.834, 8.705], [2.254, 0.043, 20.31], [6.091, 5.574, 20.262], [2.262, 1.902, 23.989], [0.654, 2.458, 18.774], [3.99, 9.422, 19.826], [5.707, 8.15, 19.915], [7.511, 8.3, 23.562], [2.26, 5.714, 22.467], [0.511, 8.301, 23.565], [0.511, 3.05, 23.564], [7.511, 6.827, 22.174], [9.179, 0.186, 20.329], [0.51, 9.552, 21.98], [2.418, 8.08, 19.992], [0.512, 1.579, 22.174], [5.762, 7.155, 23.988], [0.511, 4.302, 21.982], [4.16, 9.348, 16.411], [9.259, 9.594, 23.935], [5.829, 0.171, 20.3], [2.07, 9.507, 16.585], [7.506, 7.77, 18.142], [9.26, 1.902, 23.988], [9.159, 2.948, 20.237], [4.012, 8.3, 23.565], [7.51, 1.577, 22.174], [5.9, 1.484, 18.619], [5.76, 5.714, 22.466], [8.072, 6.555, 15.494], [4.303, 0.229, 14.896], [7.665, 2.419, 18.283], [5.042, 2.784, 17.225], [2.26, 7.153, 23.99], [7.467, 10.288, 18.174], [5.76, 0.464, 22.464], [9.261, 7.153, 23.99], [3.745, 8.258, 14.655], [2.47, 0.03, 13.059], [4.009, 4.3, 21.983], [0.665, 9.192, 19.897], [7.51, 9.551, 21.978], [2.362, 6.574, 18.594], [4.009, 9.55, 21.981], [0.549, 7.574, 18.363], [2.258, 9.595, 23.938], [2.26, 0.465, 22.465], [0.511, 6.828, 22.175], [9.261, 0.465, 22.463], [5.761, 1.904, 23.989], [5.76, 4.346, 23.94], [5.782, 2.831, 19.979], [9.297, 5.48, 20.265], [7.511, 3.049, 23.565], [4.011, 1.578, 22.175], [1.912, 5.407, 20.156], [4.01, 6.826, 22.178], [7.508, 4.301, 21.981], [2.258, 4.345, 23.941], [7.376, 4.841, 16.025], [9.261, 5.714, 22.465], [5.685, 6.475, 18.574], [0.789, 0.871, 15.029], [4.402, 0.03, 18.111], [9.452, 1.458, 18.754], [7.396, 3.942, 19.877], [9.26, 4.343, 23.938], [4.018, 5.169, 18.44], [7.456, 9.208, 19.985], [5.761, 9.595, 23.938], [0.38, 4.033, 19.89], [9.271, 6.652, 18.675], [4.011, 3.049, 23.566], [6.179, 9.02, 16.239], [3.325, 8.372, 11.889], [2.371, 5.837, 16.583], [4.037, 7.821, 18.016], [8.104, 8.711, 13.645], [0.868, 4.729, 16.193], [0.176, 8.815, 14.586], [2.336, 3.364, 16.56], [0.169, 10.496, 12.878], [6.766, 4.05, 14.292], [8.834, 1.534, 13.797], [9.767, 2.238, 15.104], [5.61, 2.148, 12.768], [5.039, 4.484, 12.163], [9.393, 7.396, 14.434], [9.224, 8.146, 20.044], [9.164, 3.834, 16.068], [7.583, 5.241, 18.148], [0.136, 5.059, 18.0], [0.72, 3.513, 14.658], [4.026, 4.211, 16.724], [9.468, 1.102, 16.628], [2.559, 2.085, 14.151], [3.928, 9.545, 13.383], [0.33, 9.963, 16.28]]}, "structure_after_r2SCAN": {"cell_angstrom": [10.5, 10.5, 29.0], "elements": "O O O O O Si O Si O O O O Si O Si O Si O Si O O O O Si O Si Si Si O Si O O O Si O Si Si O Si Si O O Si O O Si O Si O O O O O O O Si Si O O O O Si O O O O O O Si O O Si O O O O Hf O Hf Hf Hf Hf O O O O O O O Hf O O O O O O Hf O Hf Hf O O O O O O Hf O O O O Hf O Hf O O O Hf O Hf O O O O Hf O O O O O Hf Hf Hf O O Hf Hf O O Hf O Hf Hf Hf O O O O O Nb O O Ca O O Nb O O Nb O O O O O Nb O Ca Nb Nb", "tags": "1110100010101001100111111110100100011111110100100011001110100000010000101121112222212122212111212212111121221121212122222211221222121111121121121111111111111111111111111", "positions_angstrom": [[4.96, 0.9, 10.422], [2.478, 7.588, 9.523], [5.663, 5.212, 16.343], [7.817, 4.798, 7.776], [2.664, 3.25, 11.331], [1.522, 1.25, 6.025], [5.402, 3.393, 7.519], [4.64, 0.647, 6.156], [6.249, 10.114, 12.362], [2.52, 8.545, 5.205], [4.163, 4.513, 9.576], [1.077, 5.396, 6.505], [4.703, 10.441, 9.142], [9.558, 6.74, 7.737], [8.636, 4.002, 6.619], [9.543, 0.978, 9.132], [2.264, 7.263, 11.094], [3.071, 0.876, 5.911], [10.462, 2.067, 8.378], [2.987, 5.888, 11.466], [0.226, 9.843, 17.912], [7.365, 6.926, 8.946], [4.306, 3.532, 14.49], [10.152, 5.724, 11.443], [7.45, 1.352, 10.677], [7.626, 8.675, 16.801], [6.951, 8.318, 9.6], [1.106, 8.886, 5.922], [0.244, 5.927, 14.986], [4.436, 5.568, 5.524], [0.708, 10.421, 5.462], [0.653, 2.948, 9.554], [4.964, 9.688, 5.522], [10.241, 6.297, 6.317], [1.336, 2.779, 5.419], [7.654, 9.125, 12.25], [3.68, 4.49, 11.119], [7.927, 9.562, 9.184], [5.47, 3.575, 13.359], [8.516, 0.258, 10.104], [0.65, 7.006, 11.253], [9.28, 5.436, 10.092], [2.011, 4.146, 6.052], [9.103, 8.556, 16.11], [1.316, 8.785, 7.549], [4.153, 4.334, 8.003], [0.59, 1.641, 11.889], [5.995, 3.208, 5.994], [0.04, 7.7, 5.539], [4.352, 5.691, 7.144], [9.219, 6.205, 12.68], [8.908, 9.952, 11.515], [7.597, 3.036, 5.889], [9.241, 5.176, 5.65], [3.099, 10.145, 9.175], [1.036, 2.96, 11.154], [6.109, 1.103, 11.54], [9.753, 3.099, 7.36], [7.115, 8.037, 11.198], [5.626, 4.54, 5.129], [3.855, 8.33, 7.444], [4.02, 8.399, 5.814], [4.667, 7.1, 5.078], [5.421, 1.825, 5.39], [1.115, 1.322, 7.57], [5.489, 9.02, 9.38], [2.792, 3.655, 7.405], [5.012, 0.698, 7.74], [2.661, 8.774, 8.466], [3.067, 4.83, 5.01], [0.372, 4.338, 11.759], [8.626, 5.834, 8.705], [2.329, -0.383, 20.013], [6.186, 5.132, 20.001], [2.345, 1.422, 23.712], [0.724, 2.048, 18.459], [4.062, 9.01, 19.564], [5.787, 7.739, 19.643], [7.595, 7.82, 23.285], [2.343, 5.234, 22.189], [0.595, 7.821, 23.287], [0.595, 2.57, 23.287], [7.595, 6.347, 21.897], [9.293, -0.251, 20.02], [0.594, 9.072, 21.702], [2.488, 7.665, 19.724], [0.595, 1.099, 21.897], [5.846, 6.675, 23.711], [0.595, 3.822, 21.704], [4.238, 8.863, 16.213], [9.343, 9.114, 23.658], [5.921, -0.254, 20.011], [2.165, 9.248, 16.207], [7.607, 7.415, 17.903], [9.344, 1.422, 23.71], [9.238, 2.497, 19.931], [4.095, 7.82, 23.288], [7.594, 1.097, 21.896], [5.969, 1.09, 18.328], [5.844, 5.234, 22.189], [8.207, 6.254, 15.486], [4.444, -0.009, 14.823], [7.722, 2.054, 17.952], [5.081, 2.425, 16.988], [2.344, 6.673, 23.713], [7.583, 9.934, 17.882], [5.844, -0.016, 22.186], [9.344, 6.673, 23.712], [3.99, 8.079, 14.298], [3.0, 0.312, 12.765], [4.093, 3.82, 21.706], [0.718, 8.809, 19.602], [7.594, 9.071, 21.701], [2.38, 6.158, 18.372], [4.093, 9.07, 21.704], [0.615, 7.226, 18.102], [2.342, 9.115, 23.661], [2.344, -0.015, 22.187], [0.595, 6.348, 21.898], [9.345, -0.015, 22.186], [5.844, 1.424, 23.712], [5.844, 3.866, 23.663], [5.876, 2.393, 19.718], [9.396, 5.033, 19.992], [7.594, 2.569, 23.287], [4.095, 1.098, 21.898], [1.989, 4.969, 19.91], [4.094, 6.346, 21.901], [7.592, 3.821, 21.704], [2.342, 3.865, 23.664], [7.519, 4.498, 15.839], [9.345, 5.234, 22.188], [5.785, 6.093, 18.363], [0.843, 0.529, 14.585], [4.484, -0.381, 17.835], [9.516, 1.061, 18.431], [7.485, 3.508, 19.609], [9.344, 3.863, 23.66], [4.092, 4.838, 18.266], [7.548, 8.815, 19.702], [5.845, 9.115, 23.66], [0.465, 3.597, 19.616], [9.358, 6.252, 18.436], [4.095, 2.569, 23.288], [6.268, 8.637, 15.992], [2.775, 8.517, 11.942], [2.503, 5.512, 16.31], [4.082, 7.442, 17.739], [8.067, 8.512, 13.621], [0.964, 4.438, 15.89], [0.245, 8.526, 14.275], [2.422, 3.042, 16.404], [0.905, 10.036, 12.419], [6.842, 4.016, 14.037], [8.587, 1.566, 13.622], [9.882, 1.952, 14.709], [5.66, 2.073, 12.7], [4.988, 4.421, 12.065], [9.405, 7.171, 14.319], [9.3, 7.711, 19.809], [9.335, 3.518, 15.773], [7.706, 4.864, 17.93], [0.306, 4.718, 17.754], [0.918, 3.245, 14.386], [4.109, 3.919, 16.563], [9.611, 0.796, 16.269], [2.803, 1.779, 14.434], [4.21, 9.552, 13.221], [0.401, 9.685, 15.946]]}, "run_times": ["melt and quench of 2 cells with the learned potential PET-MAD, 64 runs (169 atoms): 3,051 to 6,367 s each on 4 vCPUs (AMD EPYC).", "r²SCAN relaxation, 128 runs (169 atoms): 98 to 828 s each on 16 vCPUs (AMD EPYC, Intel Xeon).", "HSE06 single point, 3 runs (169 atoms): 492 to 898 s each on 16 vCPUs (AMD EPYC, Intel Xeon)."]}